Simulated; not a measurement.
{"formula": "In6GaBi2", "space_group": "Amm2", "property": "relaxed structure and formation energy", "method": {"name": "r²SCAN+rVV10", "program": "dft"}, "notes": ["DFT took every step of the relaxation. No distortion of lower symmetry was looked for, except any that an order of spins or orbitals brings, so the crystal may be unstable against one.", "The hull is built from a list of measured and predicted phases of these elements, in the same method. Most of those were relaxed by a learned potential and then loosely by DFT, which in a few left the potential's cell as it was.", "Without spin–orbit coupling, which lowers free atoms of Tl, Pb, Bi and Po, the cohesive energy is too high.", "The states at the Fermi level are averaged over about 0.1 eV.", "A label such as In1 counts that element's sites, in the structure's order.", "The formation energy is relative to fcc In, α-Ga and rhombohedral Bi.", "Our list of phases has no other structure of this formula, so none was compared."], "caution": "Some of these results are doubtful; see the notes after them.", "values": {"formation_energy_eV_per_atom": 0.049, "energy_above_hull_meV_per_atom": 67, "cohesive_energy_eV_per_atom": 2.62, "band_gap_eV": 0.0, "states_at_fermi_level_per_eV_per_atom": 0.45, "unenhanced_sommerfeld_coefficient_mJ_per_K2_per_mol_of_atoms": 1.05, "density_g_per_cm3": 7.9, "volume_Å3_per_atom": 27.46, "magnetic_order": "none", "formation_energy_with_spin_orbit_eV_per_atom": 0.045, "band_gap_with_spin_orbit_eV": 0.0, "states_at_fermi_level_with_spin_orbit_per_eV_per_atom": 0.43, "dimensions_of_bonding": 3, "is_polar": true, "nearest_neighbours_Å": {"In–Ga": 2.93, "In–Bi": 3.06}, "neighbours": {"In1": "1 Ga at 2.98 Å, 6 In (2 at 3.13 and 4 at 3.42 Å) and 4 Bi at 3.67 Å", "In2": "2 Ga at 2.93 Å, 4 In (2 at 3.13 and 2 at 3.46 Å) and 2 Bi at 3.14 Å", "In3": "1 Ga at 3.16 Å, 2 In at 3.18 Å and 4 Bi (2 at 3.21 and 2 at 3.25 Å)", "In4": "2 Ga at 2.97 Å, 2 Bi at 3.06 and 3.40 Å and 6 In at 3.18 to 3.54 Å", "Ga": "9 In at 2.93 to 3.16 Å", "Bi": "9 In at 3.06 to 3.67 Å"}, "lowest_mixture_of_other_formulas": [{"formula": "InBi", "space_group": "F-43m", "share_of_atoms": 0.444, "formation_energy_eV_per_atom": -0.04, "structure_is_from": "the Materials Project"}, {"formula": "In", "share_of_atoms": 0.444}, {"formula": "Ga", "share_of_atoms": 0.111}], "energy_above_that_mixture_meV_per_atom": 67}, "structure": {"cell": {"a": 4.331, "b": 15.819, "c": 7.216}, "sites": [["In", "2a", 0, 0, 0], ["In", "2b", 0.5, 0, 0.3139], ["In", "4d", 0, 0.1896, 0.4513], ["In", "4e", 0.5, 0.1119, 0.7262], ["Ga", "2a", 0, 0, 0.5869], ["Bi", "4e", 0.5, 0.1785, 0.1242]], "relaxed_in": "r²SCAN+rVV10", "before_relaxation": {"source": "a calculated one from the Alexandria database", "space_group": "Amm2", "cell": {"a": 4.232, "b": 15.459, "c": 7.917}, "sites": [["In", "2a", 0, 0, 0], ["In", "2b", 0.5, 0, 0.3179], ["In", "4d", 0, 0.1825, 0.4291], ["In", "4e", 0.5, 0.1128, 0.7386], ["Ga", "2a", 0, 0, 0.5883], ["Bi", "4e", 0.5, 0.1848, 0.114]]}}, "notes_on_the_results": {"notes": ["The values with spin–orbit coupling rest on a further run, with no atom moved. All the others leave it out. The coupling's change in the states at the Fermi level is only rough, above all near a band's edge, since its tetrahedra aren't corrected for the bands' curvature.", "Started from a learned potential's guess instead, DFT relaxes the crystal into another form, which isn't clearly lower.", "The InBi in the mixture lies 13 meV per atom below a measured form, which is in space group P4/nmm (COD 9008957).", "No lower state came from starting with parallel or opposed spins."], "on_the_method": {"known_error": "On compounds with a large volume per atom in our tests, it missed measured formation enthalpies by 0.06 eV per atom and volumes by 1.7% on average. Its competing phases and elements may have used any of our builds. Put on one zero, their energies agreed within 0.13 meV per atom in nine of ten, but about one magnetic run in fifty ended in another state."}}, "run_times": {"relaxation_and_ground_state": ["The learned potential PET-MAD, first guess at the structure, which DFT may not use (9 atoms): 18 s on 4 vCPUs (AMD EPYC).", "r²SCAN+rVV10 single point, 11 runs (9 atoms): from 9 s (120 k-points, light settings) to 44 s (45 k-points, spin-polarised) on 4 vCPUs (Intel Xeon), summing to 4.9 min.", "r²SCAN+rVV10 single point, 12 runs: from 8 s (18 atoms, 60 k-points, spin-polarised, light settings) to 22 s (18 atoms, 84 k-points, spin-polarised, light settings) on 16 vCPUs, summing to 2.6 min.", "r²SCAN+rVV10 relaxation, 2 runs (9 atoms, 168 k-points): 23 s (9 steps) and 32 s (6 steps) on 16 vCPUs (Intel Xeon).", "r²SCAN+rVV10 relaxation, 2 runs (9 atoms, 60 k-points): 12 s (2 steps) and 23 s (9 steps) on 4 vCPUs (Intel Xeon).", "r²SCAN+rVV10 single point with band energies (9 atoms, 192 k-points, bands at 160 k-points): 15 s on 16 vCPUs (Intel Xeon).", "r²SCAN+rVV10 single point with density of states (9 atoms, 105 k-points, 840-point k-mesh for the density of states): 10 s on 16 vCPUs (AMD EPYC).", "r²SCAN+rVV10+SOC single point with density of states (9 atoms, 105 k-points, 840-point k-mesh for the density of states): 31 s on 16 vCPUs (AMD EPYC).", "Together these used 94 vCPU-minutes."]}}